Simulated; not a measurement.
{"formula": "SrYAgF6", "space_group": "P-31c", "property": "band gap", "method": {"name": "HSE06, without phonons or spin–orbit coupling, but for the values that name the coupling", "program": "dft", "known_error": "In our tests on ten ionic halides to which it gave 4 to 6 eV, HSE06 was 1.1 to 2.6 eV narrower than the measured band gap."}, "values": {"band_gap_eV": 5.19, "gap_type": "direct", "valence_top_at": "Γ", "conduction_bottom_at": "Γ", "least_direct_gap_eV": 5.19, "band_gap_with_spin_orbit_eV": 5.11}, "structure": {"cell": {"a": 5.956, "c": 10.329}, "sites": [["Ag", "2c", "1/3", "2/3", 0.25], ["Sr", "2b", 0, 0, 0], ["Y", "2d", "2/3", "1/3", 0.25], ["F", "12i", 0.0369, 0.3537, 0.6333]], "relaxed_in": "r²SCAN", "starting_structure": "a calculated one from the Alexandria database"}, "ground_state": {"method": "r²SCAN", "program": "dft", "energy_above_hull_meV_per_atom": 129, "band_gap_eV": 3.65, "magnetic_order": "none"}, "notes_on_the_results": {"notes": ["The gap with spin–orbit coupling is HSE06's, less the 0.08 eV that the coupling takes from the gap in r²SCAN on this structure."]}, "run_times": {"this_property": ["HSE06 single point with band energies (18 atoms, 32 k-points, bands at 1 k-point): 39 s on 16 vCPUs (AMD EPYC).", "r²SCAN+SOC single point with band energies (18 atoms, 48 k-points, with a search for the band edges over many further k-points): 13 s on 16 vCPUs (AMD EPYC).", "Together these used 14 vCPU-minutes.", "Of these, the runs added for a study of the band edges with spin–orbit coupling (methods run: r²SCAN+SOC) used 3.5 vCPU-minutes.", "A calculation may also rest on runs that weren't added for it."]}}